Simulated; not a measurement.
{"formula": "YAsSe", "space_group": "P4/nmm", "property": "plasma frequency and Fermi velocity", "method": {"name": "r²SCAN", "program": "The DFT code and BoltzTraP2 26.3.1", "known_error": "In our tests on 28 metals, its plasma frequencies missed the measured ones by 13% in the median and were mostly too high, most of all in the magnets Fe and FeSn, at 1.7 and 2.6 times the measured."}, "caution": "Some of these results are doubtful; see the notes after them.", "structure": {"origin_choice": 2, "cell": {"a": 3.901, "c": 8.783}, "sites": [["Y", "2c", 0.25, 0.25, 0.2783], ["As", "2a", 0.75, 0.25, 0], ["Se", "2c", 0.25, 0.25, 0.6252]], "relaxed_in": "r²SCAN", "starting_structure": "a calculated one from the Alexandria database"}, "values": {"plasma_frequency_eV": null, "rms_fermi_velocity_1e5_m_per_s": null, "resistivity_times_mean_free_path_1e-16_ohm_m2": null}, "ground_state": {"method": "r²SCAN", "program": "dft", "energy_above_hull_meV_per_atom": 22, "magnetic_order": "none"}, "notes_on_the_results": {"notes": ["The sums over the Fermi surface are at 300 K, without spin–orbit coupling. The plasma frequency is Drude's, unscreened. All electrons are taken to have one mean free path λ, which isn't calculated. Correlations that make electrons heavier are left out. The figures below failed a check, so they are only a guide, and aren't given as values.", "The plasma frequency is 5.12 eV in the ab plane and 0.64 along c, with a root mean square of 4.19. The root-mean-square velocity is 10.6 × 10⁵ m/s. On their own k-mesh, these sums have 0.13 states per eV and atom at the Fermi level.", "The resistivity times λ is 23.8 × 10⁻¹⁶ Ω m² in the ab plane and 569 along c, with a harmonic mean of 35.0.", "These figures aren't quite converged: between the two densest k-meshes that were used, the lowest, the middle and the highest plasma frequency differ by 0.06, 0.18 and 0.18 eV, and their root mean square by 3%.", "These figures fail our check of the slopes at some points, where the interpolated ones are about 21% too shallow.", "The remaining notes are on the crystal's structure and ground state.", "The crystal lies 22 meV per atom above another structure of this formula, one from the Materials Project in space group Pnma."]}, "run_times": {"this_property": ["r²SCAN single point with band energies, 2 runs (6 atoms, 300 k-points): 6 s (bands at 72 k-points) and 9 s (bands at 147 k-points) on 4 vCPUs (AMD EPYC).", "r²SCAN single point with band energies, 17 runs (6 atoms, 300 k-points): from 5 s (bands at 320 k-points) to 40 s (bands at 2,691 k-points) on 16 vCPUs, summing to 4.7 min.", "BoltzTraP2, band interpolation and Boltzmann transport, 5 runs (6 atoms): from 6 s (4 bands, 72 irreducible k-points) to 67 s (5 bands, 2,439 irreducible k-points) on 4 vCPUs (AMD EPYC), summing to 1.9 min.", "BoltzTraP2, band interpolation and Boltzmann transport, 2 runs (6 atoms, 5 bands): 3.5 min (6,545 irreducible k-points) and 14 min (13,454 irreducible k-points) on 32 vCPUs.", "Together these used 11 vCPU-hours."]}}